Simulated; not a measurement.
{"formula": "Y3InO", "space_group": "P4/nmm", "property": "electric field gradients and quadrupole couplings", "method": {"name": "r²SCAN", "program": "dft", "known_error": "In our tests on 74 crystals, 83 quadrupole couplings of various elements lay typically 10% from the measured ones, and within 25% four times in five, though small ones can be far off."}, "notes": ["The gradients are for atoms at rest. Vzz is the tensor's principal value of largest size. A coupling is the size of eQVzz/h, for the isotope's tabulated quadrupole moment Q (Stone, IAEA, INDC(NDS)-0833, 2021). A site's number counts its element's sites in the structure's order.", "Spin–orbit coupling is left out, which can move the gradients at and beside In. In our tests it moved some heavy elements' by next to nothing, and Bi's in Bi₂Se₃ by over half."], "caution": "Some of these results are doubtful; see the notes after them.", "structure": {"origin_choice": 2, "cell": {"a": 4.579, "c": 11.16}, "sites": [["Y", "2a", 0.75, 0.25, 0], ["Y", "2b", 0.75, 0.25, 0.5], ["Y", "2c", 0.25, 0.25, 0.249], ["In", "2c", 0.25, 0.25, 0.7339], ["O", "2c", 0.25, 0.25, 0.0482]], "relaxed_in": "r²SCAN", "starting_structure": "a calculated one from the Alexandria database"}, "values": {"sites": {"Y1": {"Vzz_1e21_V_per_m2": 9.39, "asymmetry": 0.0}, "Y2": {"Vzz_1e21_V_per_m2": -6.89, "asymmetry": 0.0}, "Y3": {"Vzz_1e21_V_per_m2": -10.2, "asymmetry": 0.0}, "In": {"Vzz_1e21_V_per_m2": 3.79, "asymmetry": 0.0, "Vzz_axis": "along c (towards a neighbouring O)", "isotope": "115In", "quadrupole_coupling_size_MHz": 70.7, "highest_NQR_line_MHz": 11.8}, "O": {"Vzz_1e21_V_per_m2": -3.13, "asymmetry": 0.0, "isotope": "17O", "quadrupole_coupling_size_MHz": 1.94, "highest_NQR_line_MHz": 0.581}}}, "ground_state": {"method": "r²SCAN", "program": "dft", "energy_above_hull_meV_per_atom": 54, "magnetic_order": "none"}, "notes_on_the_results": {"notes": ["By Löwdin's projections, In's p orbital along the axis of Vzz holds 0.88 electrons, and the two across it 0.91 each on average. These counts move charge from anions to cations, so they compare only between sites with like neighbours, and to about 0.03 electron. In our tests an imbalance of under 0.2 electron followed the gradient poorly.", "At Y1, Y2, Y3 and O, a coarser mesh of k-points may change the gradient by up to a quarter, or by 0.04 × 10²¹ V/m² where it is small.", "The remaining notes are on the crystal's structure and ground state.", "Another structure of this formula, one built by analogy with a form of Pr₃InO, in space group Pm-3m, lies 39 meV per atom below the crystal."]}, "run_times": {"this_property": ["r²SCAN single point with electric field gradients (10 atoms, 1,620 k-points): 12 s on 16 vCPUs (Intel Xeon).", "r²SCAN single point with electric field gradients (10 atoms, 784 k-points): 24 s on 4 vCPUs (AMD EPYC).", "r²SCAN single point (10 atoms, 384 k-points): 21 s on 4 vCPUs (AMD EPYC).", "Together these used 6.2 vCPU-minutes."]}}